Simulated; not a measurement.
{"material": "amorphous MgAl₂O₄", "defect": "interstitial Na", "method": "These results are calculated by density functional theory, in the hybrid HSE06 unless a key names another functional. The film is modelled by 6 periodic cells, with no surface, which were chosen from 8 for a low energy and a wide gap. First the learned potential PET-MAD-S 1.6 quenched them from the melt at about 60 K/ps, with springs to keep hot anions from pairing. r²SCAN then aged each by keeping whichever of over 100 local disturbances lowered it, and r²SCAN+rVV10 relaxed it to zero stress. Plain r²SCAN then relaxed its atoms once more. Each site is a random hollow of a cell. The film only relaxes about the defect, and isn't melted or annealed with it, so an impurity that was there during growth may be bonded otherwise. The search can move the defect by a bond or more, and to another place at each charge. Our plane-wave PAW DFT code relaxed each charge at fixed volume and spin, first in r²SCAN (500 eV) from distorted starts and from the neighbouring charges' structures, and then in HSE06 (450 eV) from the best of those, at the k-point (¼, ¼, ¼), with Γ too for the band edges. Spin–orbit coupling and zero-point motion are left out. Charged cells have Kumagai and Oba's correction, and vertical levels that of Gake et al., both in our own code, with the film's dielectric constants from perturbation theory in r²SCAN, at Γ in one to three of its cells.", "known_error": "In our tests, mostly on vacancies, H and main-group guests in oxides and nitrides, a site's thermodynamic level in HSE06 moved by 0.05 eV in VASP at the same structures (root mean square), by 0.2 in a cell four times as large, and by 0.2 with 60% more starts, which moved a mean of six sites by 0.1. Most hardly moved, and a few by 1 eV or more. Those starts moved HSE06's vertical levels by 0.4 eV, and formation energies in both HSE06 and r²SCAN by 0.2, apart from two sites in Si₃N₄. Where we compared them, HSE06's gaps of such cells lay from about 1.5 eV under measured ones (SiO₂ and AlN) to about 1 over (Nb₂O₅), so whether a level near an edge is in a real film's gap isn't settled.", "check_against_measurements": "In HSE06, eleven vertical levels in amorphous oxides were 0.9 eV from measured absorption, photoemission and detrapping energies (root mean square), which misses our bar of 0.6, though an absorption also has the attraction that these leave out. The error in a change was 1.2 eV, against 2.1 for predicting none. HSE06's thermodynamic levels in two silicate glasses failed against redox potentials in melts: under 80% of pairs were in order, and changes were worse than predicting none. A melt compensates each charge and these cells don't, and the errors follow the defect's charge, by about 1 eV for each unit.", "definitions": "A level is the Fermi level at which two relaxed charges are equal in energy, whatever barrier lies between them. A vertical level keeps the atoms of its first charge, and has no attraction between electron and hole. Each method's edges are its own highest filled and lowest empty levels of the same cell with nothing added. They can be tail states, and they and the film's own traps can lie on the miscoordinated atoms that a fast quench leaves. U is the level at which a charge gains an electron less that at which it loses one. It is given only at sites where every carrier is on or beside the defect, and the spin on the Na changes in both steps with no bond between anions made or broken, so its mean needn't be the difference of the mean levels. A carrier counts as spread if under about half of it lies in a sphere of 15 atoms' volume. So small a cell can't hold a shallow, hydrogen-like state. A state with no unpaired electron is spin-restricted. Each method has its own state of each charge, which is the lowest that it found, except that one with a spread carrier has to be 0.7 eV lower to count, and one with a carrier trapped elsewhere 0.5 eV. Charges that weren't tried can be lower, as the film itself can trap further carriers. A bond is any contact within 0.45 Å of the covalent radii's sum that no third atom bridges at over 80°. Formation energies have the Fermi level at the method's own valence edge, and exchange atoms with bcc Na. They leave out what the glass itself gained, where undoing the defect shows a gain. If the Na held all the change, its formal valence would be the charge. An atom's spin or share is that in its Voronoi cell.", "charges_tried": ["+1", "0"], "site": "3 of 6", "place_angstrom": [2.43, 5.52, 6.79], "the_host_cells_atoms_by_number_of_bonds_in_r2scan": {"Al": {"4": 21, "5": 7, "6": 2}, "Mg": {"4": 1, "5": 12, "6": 2}, "O": {"2": 1, "3": 33, "4": 24, "5": 2}}, "structure_before_relaxing_made_from_the_r2scan_host": {"lattice_angstrom": [[10.257, -0.256, -0.118], [-0.259, 10.876, 0.151], [-0.118, 0.155, 10.275]], "positions_angstrom": {"Al1": [0.08, 9.85, 8.34], "Al2": [6.68, 8.64, 2.42], "Al3": [3.93, 1.21, 4.32], "Al4": [9.48, 2.02, 6.4], "Al5": [6.28, 7.71, 5.24], "Al6": [9.36, 8.42, 5.81], "Al7": [4.27, 3.64, 5.58], "Al8": [3.64, 8.59, 7.14], "Al9": [1.14, 7.04, 7.9], "Al10": [1.78, 1.08, 2.44], "Al11": [5.8, 4.53, 0.41], "Al12": [5.27, 0.43, 6.73], "Al13": [1.16, 3.9, 8.46], "Al14": [3.77, 10.62, 1.13], "Al15": [3.07, 3.81, 2.87], "Al16": [6.64, 5.72, 3.09], "Al17": [9.56, 0.28, 4.12], "Al18": [2.87, 5.58, 10.23], "Al19": [6.79, 10.56, 4.98], "Al20": [8.69, 4.76, 9.25], "Al21": [5.14, 2.03, 1.68], "Al22": [5.71, 8.4, 9.66], "Al23": [9.44, 7.4, 2.66], "Al24": [7.99, 2.78, 1.18], "Al25": [7.28, 2.84, 4.12], "Al26": [9.57, 4.56, 3.01], "Al27": [2.18, 1.19, 9.65], "Al28": [8.18, 6.97, 7.84], "Al29": [7.14, -0.04, 0.46], "Al30": [7.73, 10.25, 8.13], "Mg31": [1.93, 0.37, 6.34], "Mg32": [3.72, 7.47, 2.18], "Mg33": [9.62, 1.3, 9.29], "Mg34": [0.47, 7.15, 0.47], "Mg35": [3.81, 6.49, 5.07], "Mg36": [9.17, 4.87, 5.99], "Mg37": [2.66, 8.81, 10.04], "Mg38": [5.04, 6.29, 7.92], "Mg39": [1.63, 9.12, 3.28], "Mg40": [6.68, 3.42, 6.85], "Mg41": [9.62, 10.1, 1.17], "Mg42": [0.87, 3.24, 1.13], "Mg43": [4.36, 3.18, 8.61], "Mg44": [1.13, 6.76, 5.01], "Mg45": [1.37, 3.26, 5.03], "O46": [3.25, 1.27, 1.29], "O47": [4.48, 5.37, 9.58], "O48": [2.63, 7.43, 3.85], "O49": [1.04, 8.44, 9.01], "O50": [4.62, 4.54, 7.04], "O51": [3.19, 4.61, 4.5], "O52": [8.31, 3.09, 5.68], "O53": [8.67, 1.04, 7.57], "O54": [1.17, 0.63, 8.26], "O55": [7.57, 4.23, 0.18], "O56": [0.3, 1.49, 5.36], "O57": [2.46, 2.87, 9.02], "O58": [6.73, 2.59, 2.36], "O59": [9.47, 3.14, 2.0], "O60": [7.78, 7.21, 5.97], "O61": [6.44, 10.02, 9.43], "O62": [7.67, 7.18, 2.67], "O63": [0.44, 3.57, 6.93], "O64": [4.27, 2.52, 3.14], "O65": [5.5, 8.2, 1.16], "O66": [8.5, 9.8, 5.03], "O67": [2.54, 6.92, 0.66], "O68": [5.88, 3.38, 5.03], "O69": [8.71, 8.76, 7.62], "O70": [2.98, 9.26, 1.77], "O71": [1.73, 5.55, 8.79], "O72": [5.24, 2.89, 0.17], "O73": [3.17, 2.18, 5.63], "O74": [6.64, 7.19, 8.77], "O75": [5.64, 0.32, 1.32], "O76": [7.9, 4.92, 7.66], "O77": [9.32, 6.39, 9.23], "O78": [0.14, 8.65, 1.71], "O79": [5.43, 0.59, 4.91], "O80": [5.48, 1.95, 7.55], "O81": [5.45, 5.27, 1.91], "O82": [2.43, 11.02, 3.89], "O83": [-0.14, 8.08, 4.34], "O84": [3.36, -0.14, 9.6], "O85": [0.92, 1.26, 0.61], "O86": [2.45, 7.29, 6.71], "O87": [10.0, 3.5, 9.45], "O88": [0.29, 0.18, 2.87], "O89": [7.74, 9.83, 1.75], "O90": [5.58, 6.46, 4.23], "O91": [3.52, 10.31, 6.87], "O92": [0.55, 9.61, 6.58], "O93": [10.09, 6.56, 6.64], "O94": [2.58, 4.32, 1.26], "O95": [8.13, 1.36, 0.19], "O96": [7.96, 1.1, 4.1], "O97": [-0.27, 6.12, 2.09], "O98": [4.14, 8.21, 8.82], "O99": [6.49, 10.28, 6.78], "O100": [9.13, 10.2, 9.5], "O101": [7.89, 4.6, 3.61], "O102": [4.93, 7.65, 6.36], "O103": [0.27, 4.95, 4.59], "O104": [1.63, 2.76, 3.06], "O105": [6.18, 9.08, 4.08], "Na106": [2.43, 5.52, 6.79]}}, "gap_in_hse06_ev": 5.14, "gap_in_r2scan_ev": 4.09, "levels": [{"charges": "+1/0", "above_valence_edge_in_hse06_ev": 5.14, "below_conduction_edge_in_hse06_ev": 0.0, "above_valence_edge_in_r2scan_ev": 4.34, "notes_on_hse06": ["Here it lies above the conduction edge, so charge 0 is at best metastable."]}], "states_in_hse06": [{"charge": "+1", "unpaired_electrons": 0, "lowest_of_the_charges_tried_at_fermi_levels": "throughout the gap", "formation_energy_in_r2scan_ev": -1.78, "correction_included_in_hse06_ev": 0.31, "bonds_of_the_added_Na": "O at 2.19, O at 2.23, O at 2.27, O at 2.34, O at 2.41, Mg at 2.77, Mg at 2.79 Å", "other_minima": [{"uncorrected_energy_over_this_in_hse06_ev": 0.06, "unpaired_electrons": 0}], "unpaired_electrons_tried_in_either_method": [0], "starts": {"HSE06": 2, "r²SCAN": 10}, "largest_force_ev_per_angstrom": 0.008, "relaxed_positions_of_atoms_that_moved_over_0.15_angstrom": {"Al7": [4.39, 3.52, 5.58], "Al9": [0.92, 7.04, 8.02], "Al13": [1.13, 3.81, 8.59], "Mg35": [3.89, 6.46, 4.86], "Mg36": [8.89, 5.07, 5.79], "Mg40": [6.89, 3.11, 6.92], "O50": [4.47, 4.48, 7.05], "O52": [8.47, 3.11, 5.65], "O63": [0.64, 3.47, 6.97], "O68": [6.02, 3.33, 5.13], "O77": [9.44, 6.36, 9.14], "O86": [2.3, 7.25, 6.79], "O101": [7.97, 4.69, 3.71], "Na106": [2.38, 5.02, 6.69]}}, {"charge": "0", "unpaired_electrons": 1, "carriers": "on or beside the defect", "formation_energy_in_r2scan_ev": 2.56, "bonds_of_the_added_Na": "O at 2.16, O at 2.18, O at 2.19, O at 2.29, O at 2.51, Mg at 2.87 Å", "atoms_with_most_spin": [{"atom": "Na106", "spin": 0.17}], "unpaired_electrons_tried_in_either_method": [1], "starts": {"HSE06": 1, "r²SCAN": 15}, "largest_force_ev_per_angstrom": 0.034, "relaxed_positions_of_atoms_that_moved_over_0.15_angstrom": {"Al6": [9.55, 8.57, 5.83], "Al8": [3.54, 8.47, 7.17], "Al9": [0.85, 7.05, 8.06], "Al12": [5.22, 0.23, 6.69], "Al28": [8.27, 7.12, 7.84], "Mg35": [3.83, 6.36, 4.79], "Mg38": [5.99, 5.9, 7.55], "Mg40": [6.7, 3.06, 6.86], "Mg43": [4.4, 2.94, 8.62], "O49": [0.92, 8.51, 9.11], "O50": [4.93, 4.27, 7.1], "O51": [3.33, 4.5, 4.39], "O60": [7.35, 6.9, 6.26], "O63": [0.3, 3.58, 6.99], "O64": [4.29, 2.39, 3.06], "O68": [5.86, 3.15, 5.02], "O74": [6.78, 7.18, 8.87], "O76": [7.78, 4.71, 7.72], "O77": [9.44, 6.33, 9.13], "O79": [5.41, 0.44, 4.89], "O80": [5.47, 1.67, 7.6], "O86": [2.16, 7.38, 6.87], "O92": [0.61, 9.74, 6.66], "O93": [9.84, 6.72, 6.67], "O99": [6.47, 10.13, 6.75], "O102": [4.72, 7.42, 6.31], "Na106": [3.37, 5.69, 7.54]}}]}